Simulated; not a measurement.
{"material": "CdS₀.₅Te₀.₅/InAs₀.₆₈₇₅Sb₀.₃₁₂₅ on CdS₀.₅Te₀.₅(110)", "family": "junctions between semiconductors of different families", "design": {"substrate": "CdS0.5Te0.5", "face": "110", "first": "CdS0.5Te0.5", "second": "InAs0.6875Sb0.3125"}, "junction": "CdS₀.₅Te₀.₅/InAs₀.₆₈₇₅Sb₀.₃₁₂₅ on CdS₀.₅Te₀.₅(110)", "substrate": "CdS0.5Te0.5", "face": "110", "method": "VASP. Each layer is strained to the substrate's lattice and relaxed in r²SCAN+rVV10. Its band edges are HSE06's, plus the shift that spin–orbit coupling gives the valence edge in r²SCAN. A superlattice of the two, relaxed in r²SCAN, lines them up. An alloy's conduction edge is the centre of its lowest unfolded valley. Its valence edge comes from the centre of its cell's three top levels, split again by the standard three-band formula, with its parents' calculated splitting under this strain and the cell's own strength of spin–orbit coupling.", "check_against_measurements": {"summary": "Against 14 measured junctions between families, the barrier for holes missed by 0.38 eV on average and by up to 0.75. Ten have germanium or its tin alloy as one side, six of them from one laboratory, and all ten steps came out too large in size. Only two join a III–V to a II–VI, and both came out about 0.2 eV too small. The other two, with silicon and copper chloride, came out 0.6 eV too small, and silicon-rich layers were left out of these rules after that was seen. Ten were measured on (001), where the offset depends on the interface's make-up, and all were calculated on (110). Barriers for electrons missed by 0.34 on average, their changes were no better than predicting none, and the gaps weren't scored.", "properties": {"barrier for holes": {"bar": "missed, with values 0.38 eV off on average against a bar of 0.34, though its error in a change is 0.17 where predicting no change has 0.49", "least_change_taken_as_resolved": "0.65 eV"}}, "failed": {"barrier for electrons": "an error in a change of 0.34 eV, against a bar of 0.17 and 0.33 for predicting no change"}}, "limits": "The atoms are at rest and the interfaces abrupt. Each layer is taken as coherent and uniform, whether or not it could be grown so. This method's gaps are mostly too small, by up to about 0.3 eV in cubic III–V compounds, 0.5 in cubic II–VI ones and 0.9 in ZnO, so it can close a narrow gap that is really open. Real interfaces between families mix and dope each other, which is left out. Against the centre of the top levels in cells of 256 atoms, in r²SCAN without spin–orbit coupling, an alloy's valence edge was mostly within 0.04 eV, but up to 0.12 too low in alloys of very unlike anions, whose highest, partly localised level lay up to 0.18 above it. The small cell also mixes the valleys, so the conduction edge can lie 0.3 eV above the cell's lowest level, and is then uncertain by about 0.1. A layer has next to no gap, so its conduction edge is in doubt.", "definition": "A barrier is the step in energy that a carrier meets in passing from the first layer into the second, as the mean of the superlattice's two interfaces. For electrons it is the second layer's conduction edge less the first's, and for holes the first layer's valence edge less the second's.", "barriers_eV": {"HSE06": {"electrons": -0.541, "holes": -0.806}, "HSE06 with spin–orbit coupling": {"electrons": -0.541, "holes": -0.781}}, "alignment_as_calculated": "of no ordinary type, since a layer has next to no gap", "first_layer": {"material": "CdS0.5Te0.5", "cell": "one special quasirandom structure of 32 atoms", "unstrained_a_by_Vegards_law_A": 6.195, "mean_strain_in_plane_percent": 0.0, "strain_along_growth_axis_percent": -0.14, "mean_tensile_stress_in_plane_GPa": 0.2, "mean_bond_lengths_A": {"Cd–S": 2.566, "Cd–Te": 2.81}, "band_gap_eV": {"HSE06": 1.514, "HSE06 with spin–orbit coupling": 1.338}, "HSE06_valleys_above_conduction_edge_eV": {"Γ": [0.0], "L": [1.48, 1.47, 1.48, 1.48], "X": [2.02, 2.03, 1.96], "Δ": [2.12, 2.12, 2.09]}, "splitting_of_top_two_valence_bands_from_its_parents_under_this_strain_eV": 0.0, "small_cells_own_highest_level_above_the_valence_edge_eV": 0.107, "structure_before_relaxing": {"cell_A": [[8.761, 0.0, 0.0], [0.0, 12.39, 0.0], [0.0, 0.0, 8.761]], "symbols": ["Cd", "S", "Cd", "S", "Cd", "S", "Cd", "S", "Cd", "Te", "Cd", "S", "Cd", "S", "Cd", "Te", "Cd", "Te", "Cd", "S", "Cd", "S", "Cd", "Te", "Cd", "Te", "Cd", "Te", "Cd", "Te", "Cd", "Te"], "positions_A": [[0.0, 0.0, 1.095], [0.0, 1.549, 3.285], [2.19, 3.098, 3.285], [2.19, 4.646, 1.095], [0.0, 0.0, 5.476], [0.0, 1.549, 7.666], [2.19, 3.098, 7.666], [2.19, 4.646, 5.476], [0.0, 6.195, 1.095], [0.0, 7.744, 3.285], [2.19, 9.292, 3.285], [2.19, 10.841, 1.095], [0.0, 6.195, 5.476], [0.0, 7.744, 7.666], [2.19, 9.292, 7.666], [2.19, 10.841, 5.476], [4.381, 0.0, 1.095], [4.381, 1.549, 3.285], [6.571, 3.098, 3.285], [6.571, 4.646, 1.095], [4.381, 0.0, 5.476], [4.381, 1.549, 7.666], [6.571, 3.098, 7.666], [6.571, 4.646, 5.476], [4.381, 6.195, 1.095], [4.381, 7.744, 3.285], [6.571, 9.292, 3.285], [6.571, 10.841, 1.095], [4.381, 6.195, 5.476], [4.381, 7.744, 7.666], [6.571, 9.292, 7.666], [6.571, 10.841, 5.476]]}, "structure_after_relaxing": {"cell_A": [[8.761, 0.0, 0.0], [0.0, 12.39, 0.0], [0.0, 0.0, 8.748]], "symbols": ["Cd", "S", "Cd", "S", "Cd", "S", "Cd", "S", "Cd", "Te", "Cd", "S", "Cd", "S", "Cd", "Te", "Cd", "Te", "Cd", "S", "Cd", "S", "Cd", "Te", "Cd", "Te", "Cd", "Te", "Cd", "Te", "Cd", "Te"], "positions_A": [[0.148, 0.191, 1.086], [0.068, 1.641, 3.221], [2.041, 3.269, 3.274], [2.136, 4.552, 1.042], [0.015, 0.373, 5.466], [0.051, 1.645, 7.71], [2.174, 3.096, 7.671], [2.116, 4.527, 5.524], [0.007, 6.002, 0.946], [0.059, 7.646, 3.235], [2.184, 9.481, 3.103], [2.123, 10.945, 1.022], [0.164, 6.182, 5.635], [0.071, 7.64, 7.723], [2.031, 9.291, 7.814], [2.138, 10.927, 5.516], [4.212, 0.011, 0.93], [4.336, 1.643, 3.229], [6.741, 3.097, 3.111], [6.63, 4.555, 1.026], [4.377, 0.202, 5.649], [4.324, 1.669, 7.729], [6.577, 2.925, 7.804], [6.622, 4.555, 5.512], [4.383, 5.821, 1.079], [4.314, 7.642, 3.22], [6.564, 9.292, 3.288], [6.616, 10.941, 1.034], [4.198, 5.992, 5.471], [4.333, 7.66, 7.708], [6.749, 9.102, 7.661], [6.631, 10.945, 5.535]]}}, "second_layer": {"material": "InAs0.6875Sb0.3125", "cell": "one special quasirandom structure of 32 atoms", "unstrained_a_by_Vegards_law_A": 6.224, "mean_strain_in_plane_percent": -0.47, "strain_along_growth_axis_percent": 0.39, "mean_tensile_stress_in_plane_GPa": -0.5, "mean_bond_lengths_A": {"In–As": 2.65, "In–Sb": 2.784}, "band_gap_eV": {"HSE06": 0.167, "HSE06 with spin–orbit coupling": 0.016}, "HSE06_valleys_above_conduction_edge_eV": {"Γ": [0.0], "L": [1.15, 1.14, 1.08, 1.07], "X": [1.76, 1.76, 1.7], "Δ": [1.8, 1.8, 1.73]}, "splitting_of_top_two_valence_bands_from_its_parents_under_this_strain_eV": 0.035, "small_cells_own_highest_level_above_the_valence_edge_eV": 0.014, "structure_before_relaxing": {"cell_A": [[8.761, 0.0, 0.0], [0.0, 12.39, 0.0], [0.0, 0.0, 8.827]], "symbols": ["In", "As", "In", "As", "In", "Sb", "In", "As", "In", "As", "In", "As", "In", "As", "In", "Sb", "In", "As", "In", "As", "In", "As", "In", "As", "In", "As", "In", "Sb", "In", "Sb", "In", "Sb"], "positions_A": [[0.0, 0.0, 1.103], [0.0, 1.549, 3.31], [2.19, 3.098, 3.31], [2.19, 4.646, 1.103], [0.0, 0.0, 5.517], [0.0, 1.549, 7.723], [2.19, 3.098, 7.723], [2.19, 4.646, 5.517], [0.0, 6.195, 1.103], [0.0, 7.744, 3.31], [2.19, 9.292, 3.31], [2.19, 10.841, 1.103], [0.0, 6.195, 5.517], [0.0, 7.744, 7.723], [2.19, 9.292, 7.723], [2.19, 10.841, 5.517], [4.381, 0.0, 1.103], [4.381, 1.549, 3.31], [6.571, 3.098, 3.31], [6.571, 4.646, 1.103], [4.381, 0.0, 5.517], [4.381, 1.549, 7.723], [6.571, 3.098, 7.723], [6.571, 4.646, 5.517], [4.381, 6.195, 1.103], [4.381, 7.744, 3.31], [6.571, 9.292, 3.31], [6.571, 10.841, 1.103], [4.381, 6.195, 5.517], [4.381, 7.744, 7.723], [6.571, 9.292, 7.723], [6.571, 10.841, 5.517]]}, "structure_after_relaxing": {"cell_A": [[8.761, 0.0, 0.0], [0.0, 12.39, 0.0], [0.0, 0.0, 8.836]], "symbols": ["In", "As", "In", "As", "In", "Sb", "In", "As", "In", "As", "In", "As", "In", "As", "In", "Sb", "In", "As", "In", "As", "In", "As", "In", "As", "In", "As", "In", "Sb", "In", "Sb", "In", "Sb"], "positions_A": [[0.091, 0.023, 1.213], [0.013, 1.641, 3.284], [2.184, 3.132, 3.311], [2.187, 4.641, 1.135], [-0.0, 0.117, 5.406], [0.01, 1.617, 7.75], [2.272, 3.23, 7.731], [2.188, 4.64, 5.49], [0.001, 6.147, 1.109], [0.02, 7.652, 3.3], [2.197, 9.193, 3.232], [2.198, 10.837, 1.147], [0.015, 6.166, 5.518], [0.03, 7.648, 7.746], [2.099, 9.301, 7.829], [2.194, 10.836, 5.496], [4.295, 0.087, 1.11], [4.365, 1.626, 3.296], [6.575, 3.113, 3.298], [6.574, 4.642, 1.134], [4.374, 0.177, 5.525], [4.363, 1.629, 7.754], [6.482, 3.208, 7.743], [6.573, 4.642, 5.49], [4.38, 6.093, 1.203], [4.357, 7.659, 3.298], [6.561, 9.1, 3.309], [6.567, 10.835, 1.14], [4.367, 6.115, 5.421], [4.364, 7.667, 7.743], [6.676, 9.21, 7.732], [6.562, 10.836, 5.484]]}}, "superlattice_before_relaxing": {"cell_A": [[8.761, 0.0, 0.0], [0.0, 12.39, 0.0], [0.0, 0.0, 35.169]], "symbols": ["Cd", "S", "Cd", "S", "Cd", "S", "Cd", "S", "Cd", "Te", "Cd", "S", "Cd", "S", "Cd", "Te", "Cd", "Te", "Cd", "S", "Cd", "S", "Cd", "Te", "Cd", "Te", "Cd", "Te", "Cd", "Te", "Cd", "Te", "Cd", "S", "Cd", "S", "Cd", "S", "Cd", "S", "Cd", "Te", "Cd", "S", "Cd", "S", "Cd", "Te", "Cd", "Te", "Cd", "S", "Cd", "S", "Cd", "Te", "Cd", "Te", "Cd", "Te", "Cd", "Te", "Cd", "Te", "In", "As", "In", "As", "In", "Sb", "In", "As", "In", "As", "In", "As", "In", "As", "In", "Sb", "In", "As", "In", "As", "In", "As", "In", "As", "In", "As", "In", "Sb", "In", "Sb", "In", "Sb", "In", "As", "In", "As", "In", "Sb", "In", "As", "In", "As", "In", "As", "In", "As", "In", "Sb", "In", "As", "In", "As", "In", "As", "In", "As", "In", "As", "In", "Sb", "In", "Sb", "In", "Sb"], "positions_A": [[0.148, 0.191, 1.086], [0.068, 1.641, 3.221], [2.041, 3.269, 3.274], [2.136, 4.552, 1.042], [0.015, 0.373, 5.466], [0.051, 1.645, 7.71], [2.174, 3.096, 7.671], [2.116, 4.527, 5.524], [0.007, 6.002, 0.946], [0.059, 7.646, 3.235], [2.184, 9.481, 3.103], [2.123, 10.945, 1.022], [0.164, 6.182, 5.635], [0.071, 7.64, 7.723], [2.031, 9.291, 7.814], [2.138, 10.927, 5.516], [4.212, 0.011, 0.93], [4.336, 1.643, 3.229], [6.741, 3.097, 3.111], [6.63, 4.555, 1.026], [4.377, 0.202, 5.649], [4.324, 1.669, 7.729], [6.577, 2.925, 7.804], [6.622, 4.555, 5.512], [4.383, 5.821, 1.079], [4.314, 7.642, 3.22], [6.564, 9.292, 3.288], [6.616, 10.941, 1.034], [4.198, 5.992, 5.471], [4.333, 7.66, 7.708], [6.749, 9.102, 7.661], [6.631, 10.945, 5.535], [0.148, 0.191, 9.835], [0.068, 1.641, 11.97], [2.041, 3.269, 12.023], [2.136, 4.552, 9.791], [0.015, 0.373, 14.214], [0.051, 1.645, 16.458], [2.174, 3.096, 16.419], [2.116, 4.527, 14.273], [0.007, 6.002, 9.694], [0.059, 7.646, 11.984], [2.184, 9.481, 11.852], [2.123, 10.945, 9.77], [0.164, 6.182, 14.384], [0.071, 7.64, 16.471], [2.031, 9.291, 16.562], [2.138, 10.927, 14.265], [4.212, 0.011, 9.678], [4.336, 1.643, 11.978], [6.741, 3.097, 11.859], [6.63, 4.555, 9.774], [4.377, 0.202, 14.398], [4.324, 1.669, 16.478], [6.577, 2.925, 16.553], [6.622, 4.555, 14.261], [4.383, 5.821, 9.827], [4.314, 7.642, 11.969], [6.564, 9.292, 12.036], [6.616, 10.941, 9.782], [4.198, 5.992, 14.219], [4.333, 7.66, 16.456], [6.749, 9.102, 16.409], [6.631, 10.945, 14.284], [0.091, 0.023, 18.71], [0.013, 1.641, 20.781], [2.184, 3.132, 20.808], [2.187, 4.641, 18.632], [8.761, 0.117, 22.903], [0.01, 1.617, 25.247], [2.272, 3.23, 25.228], [2.188, 4.64, 22.987], [0.001, 6.147, 18.606], [0.02, 7.652, 20.796], [2.197, 9.193, 20.729], [2.198, 10.837, 18.644], [0.015, 6.166, 23.014], [0.03, 7.648, 25.243], [2.099, 9.301, 25.325], [2.194, 10.836, 22.992], [4.295, 0.087, 18.607], [4.365, 1.626, 20.793], [6.575, 3.113, 20.795], [6.574, 4.642, 18.631], [4.374, 0.177, 23.021], [4.363, 1.629, 25.251], [6.482, 3.208, 25.24], [6.573, 4.642, 22.987], [4.38, 6.093, 18.699], [4.357, 7.659, 20.794], [6.561, 9.1, 20.806], [6.567, 10.835, 18.637], [4.367, 6.115, 22.918], [4.364, 7.667, 25.24], [6.676, 9.21, 25.229], [6.562, 10.836, 22.981], [0.091, 0.023, 27.546], [0.013, 1.641, 29.617], [2.184, 3.132, 29.644], [2.187, 4.641, 27.468], [8.761, 0.117, 31.739], [0.01, 1.617, 34.083], [2.272, 3.23, 34.064], [2.188, 4.64, 31.823], [0.001, 6.147, 27.442], [0.02, 7.652, 29.632], [2.197, 9.193, 29.565], [2.198, 10.837, 27.48], [0.015, 6.166, 31.85], [0.03, 7.648, 34.079], [2.099, 9.301, 34.161], [2.194, 10.836, 31.828], [4.295, 0.087, 27.443], [4.365, 1.626, 29.629], [6.575, 3.113, 29.631], [6.574, 4.642, 27.467], [4.374, 0.177, 31.857], [4.363, 1.629, 34.087], [6.482, 3.208, 34.076], [6.573, 4.642, 31.823], [4.38, 6.093, 27.535], [4.357, 7.659, 29.63], [6.561, 9.1, 29.642], [6.567, 10.835, 27.473], [4.367, 6.115, 31.754], [4.364, 7.667, 34.076], [6.676, 9.21, 34.065], [6.562, 10.836, 31.817]]}, "superlattice_after_relaxing": {"cell_A": [[8.761, 0.0, 0.0], [0.0, 12.39, 0.0], [0.0, 0.0, 35.169]], "symbols": ["Cd", "S", "Cd", "S", "Cd", "S", "Cd", "S", "Cd", "Te", "Cd", "S", "Cd", "S", "Cd", "Te", "Cd", "Te", "Cd", "S", "Cd", "S", "Cd", "Te", "Cd", "Te", "Cd", "Te", "Cd", "Te", "Cd", "Te", "Cd", "S", "Cd", "S", "Cd", "S", "Cd", "S", "Cd", "Te", "Cd", "S", "Cd", "S", "Cd", "Te", "Cd", "Te", "Cd", "S", "Cd", "S", "Cd", "Te", "Cd", "Te", "Cd", "Te", "Cd", "Te", "Cd", "Te", "In", "As", "In", "As", "In", "Sb", "In", "As", "In", "As", "In", "As", "In", "As", "In", "Sb", "In", "As", "In", "As", "In", "As", "In", "As", "In", "As", "In", "Sb", "In", "Sb", "In", "Sb", "In", "As", "In", "As", "In", "Sb", "In", "As", "In", "As", "In", "As", "In", "As", "In", "Sb", "In", "As", "In", "As", "In", "As", "In", "As", "In", "As", "In", "Sb", "In", "Sb", "In", "Sb"], "positions_A": [[0.164, 0.07, 1.213], [0.067, 1.573, 3.3], [2.054, 3.188, 3.272], [2.152, 4.531, 1.046], [0.016, 0.301, 5.527], [0.049, 1.571, 7.758], [2.176, 3.016, 7.697], [2.113, 4.431, 5.539], [0.006, 6.006, 0.876], [0.068, 7.539, 3.259], [2.195, 9.37, 3.124], [2.167, 10.818, 1.017], [0.16, 6.087, 5.664], [0.072, 7.553, 7.751], [2.034, 9.209, 7.811], [2.137, 10.851, 5.517], [4.211, 0.013, 0.845], [4.331, 1.547, 3.225], [6.729, 3.003, 3.055], [6.61, 4.535, 0.988], [4.375, 0.127, 5.665], [4.325, 1.583, 7.757], [6.575, 2.854, 7.803], [6.623, 4.451, 5.486], [4.381, 5.856, 1.03], [4.305, 7.534, 3.276], [6.559, 9.15, 3.352], [6.584, 10.857, 1.135], [4.199, 5.882, 5.518], [4.338, 7.577, 7.731], [6.753, 9.022, 7.669], [6.633, 10.869, 5.551], [0.142, 0.1, 9.87], [0.066, 1.576, 11.981], [2.052, 3.19, 12.03], [2.141, 4.482, 9.808], [0.015, 0.306, 14.216], [0.042, 1.548, 16.49], [2.168, 3.057, 16.502], [2.107, 4.416, 14.294], [0.005, 5.93, 9.743], [0.057, 7.551, 12.052], [2.184, 9.386, 11.845], [2.125, 10.86, 9.773], [0.16, 6.076, 14.462], [0.075, 7.581, 16.549], [2.023, 9.297, 16.58], [2.131, 10.858, 14.235], [4.216, -0.065, 9.722], [4.337, 1.551, 12.038], [6.731, 3.02, 11.873], [6.629, 4.476, 9.785], [4.372, 0.112, 14.48], [4.331, 1.569, 16.594], [6.583, 2.906, 16.669], [6.627, 4.439, 14.297], [4.389, 5.751, 9.858], [4.307, 7.541, 12.021], [6.555, 9.192, 12.04], [6.613, 10.85, 9.796], [4.199, 5.854, 14.26], [4.336, 7.652, 16.407], [6.769, 9.102, 16.419], [6.634, 10.883, 14.253], [0.073, 0.115, 18.647], [0.006, 1.742, 20.719], [2.186, 3.224, 20.812], [2.176, 4.645, 18.595], [8.762, 0.187, 22.826], [0.01, 1.684, 25.188], [2.262, 3.313, 25.209], [2.192, 4.739, 22.979], [0.009, 6.142, 18.702], [0.013, 7.763, 20.788], [2.193, 9.301, 20.706], [2.168, 10.933, 18.618], [0.016, 6.263, 22.998], [0.033, 7.737, 25.223], [2.095, 9.39, 25.33], [2.197, 10.912, 22.991], [4.295, 0.089, 18.701], [4.374, 1.722, 20.805], [6.576, 3.228, 20.844], [6.591, 4.649, 18.637], [4.373, 0.258, 23.015], [4.36, 1.723, 25.225], [6.49, 3.285, 25.238], [6.568, 4.752, 23.016], [4.379, 6.065, 18.734], [4.362, 7.755, 20.737], [6.561, 9.232, 20.75], [6.581, 10.889, 18.515], [4.366, 6.23, 22.885], [4.363, 7.764, 25.216], [6.683, 9.295, 25.219], [6.558, 10.914, 22.966], [0.09, 0.119, 27.513], [0.014, 1.715, 29.607], [2.184, 3.216, 29.631], [2.182, 4.719, 27.449], [8.762, 0.193, 31.738], [0.014, 1.647, 34.114], [2.249, 3.258, 33.965], [2.191, 4.758, 31.789], [0.001, 6.228, 27.408], [0.017, 7.76, 29.57], [2.199, 9.288, 29.556], [2.195, 10.934, 27.473], [0.016, 6.279, 31.771], [0.03, 7.677, 34.025], [2.106, 9.287, 34.111], [2.207, 10.919, 31.837], [4.293, 0.173, 27.397], [4.367, 1.715, 29.569], [6.578, 3.196, 29.614], [6.578, 4.723, 27.454], [4.373, 0.287, 31.792], [4.36, 1.716, 34.009], [6.504, 3.227, 33.95], [6.572, 4.759, 31.779], [4.379, 6.168, 27.494], [4.359, 7.755, 29.575], [6.559, 9.204, 29.634], [6.567, 10.93, 27.457], [4.367, 6.248, 31.715], [4.369, 7.658, 34.115], [6.673, 9.202, 34.025], [6.549, 10.919, 31.836]]}, "run_times": ["r²SCAN+rVV10 relaxation of a strained layer in VASP, 2 runs (32 atoms): 2,036 to 2,293 s each on 16 vCPUs (AMD EPYC, Intel Xeon).", "r²SCAN and HSE06 levels of a strained layer in VASP, 2 runs (32 atoms): 1,486 to 2,485 s each on 16 vCPUs (AMD EPYC, Intel Xeon).", "r²SCAN levels of a strained layer, without and with spin–orbit coupling, in VASP, 2 runs (32 atoms): 988 to 1,509 s each on 16 vCPUs (AMD EPYC, Intel Xeon).", "r²SCAN relaxation of the superlattice in VASP, 2 runs (128 atoms): 1,657 to 6,794 s each on 60 vCPUs (AMD EPYC)."]}